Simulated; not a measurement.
{"formula": "CuAg3Zn12", "space_group": "P4/mmm", "property": "optical response and colour of a metal", "method": {"name": "r²SCAN", "program": "dft", "known_error": "In our tests on 21 metals, its reflectance near 633 nm missed the measured one by 4 percentage points in the median, but by 19 to 28 in copper, TiN and AuAl₂, and in an earlier test by 38 in VN."}, "notes": ["The spectrum is that of independent particles, without local fields or spin–orbit coupling. The free electrons' damping isn't calculated, but taken as 0.1 eV. The transitions between bands are smeared by 0.1 eV, and their lifetimes, which would smooth peaks and dips, are left out.", "A reflectance is a flat surface's at normal incidence, and the colour is that of its mirror reflection in daylight. They and ε are means over polarisations. The film is free-standing and has that mean ε, and the sunlight is AM1.5G. The sphere is far smaller than the wavelength, and a value for a range is a mean over photon energy.", "The lowest plasmon is taken as the first energy at which ε₁ rises through zero with an ε₂ under 2, or under 5 if that zero is sharp. The strongest peak of energy loss can lie far higher. Over 8 eV ε₁ often grazes zero, so the plasmon can be many eV wide, and another zero could have counted. Its energy hasn't been tested against measurement."], "values": {"unscreened_plasma_energy_of_free_electrons_eV": 8.75, "least_unscreened_plasma_energy_over_polarisations_eV": 8.5, "polarisation_of_plasmon_and_onset": "none, as they are those of the mean ε", "lowest_plasmon_eV": 11.45, "interband_onset_eV": null, "reflectance_percent": {"450 nm": 78, "550 nm": 79, "633 nm": 79, "650 nm": 79}, "permittivity_at_633_nm": {"ε1": -25, "ε2": 21}, "interband_ε2": {"0.5 eV": 38, "0.75 eV": 11, "1 eV": 29, "1.25 eV": 35, "1.5 eV": 30, "2 eV": 20, "3 eV": 6.9, "5 eV": 3.0}, "plasmonic_quality_−ε1/ε2_at_633_nm": 1.2, "colour_CIELAB": {"L*": 91, "a*": 0, "b*": 0, "C*": 0}, "sunlight_absorbed_by_an_opaque_piece_percent": 18, "daylight_through_a_10_nm_film_percent": 17, "width_of_hyperbolic_range_eV": 0.0, "absorption_of_a_small_sphere_in_water_um2_per_um3": {"400 to 700 nm": 9.1, "700 to 1350 nm": 2.2}, "mean_interband_ε2_from_800_to_2500_nm": 26}, "structure": {"cell": {"a": 3.865, "c": 15.377}, "sites": [["Cu", "1a", 0, 0, 0], ["Ag", "1b", 0, 0, 0.5], ["Ag", "2g", 0, 0, 0.2438], ["Zn", "1c", 0.5, 0.5, 0], ["Zn", "1d", 0.5, 0.5, 0.5], ["Zn", "2h", 0.5, 0.5, 0.2451], ["Zn", "4i", 0, 0.5, 0.1152], ["Zn", "4i", 0, 0.5, 0.3722]], "relaxed_in": "r²SCAN", "starting_structure": "a calculated one from the Alexandria database"}, "ground_state": {"method": "r²SCAN", "program": "dft", "energy_above_hull_meV_per_atom": 45, "magnetic_order": "none"}, "notes_on_the_results": {"notes": ["The free electrons' plasma energy is 8.75 eV (8.9 across c and 8.5 along c). With the transitions between bands, the lowest plasmon lies at 11.45 eV, where the mean ε₁ rises through zero and ε₂, with the free electrons' part, is 1.2.", "Up to 8 eV, the mean ε₂ of the transitions between bands has local peaks of 35 at 1.2 eV and 7.7 at 3.8 eV. It is already over 1 at 0.3 eV, the lowest energy that is looked at, so no onset is given. A clear window, in which it stays under 1 just above the plasmon, is looked for only where the plasmon lies under 5 eV.", "The absorption of a small sphere of it in water has no strong, clear peak between 0.5 and 5 eV, but rises to 143 μm² per μm³ by 5 eV. The sphere's plasmon needs ε₁ near −3.5 and a small ε₂."]}, "run_times": {"this_property": ["r²SCAN single point with independent-particle optics (16 atoms, 256 k-points, 128-point k-mesh for the optics, 186 bands, k·p interpolation between the k-points): 2.6 min on 4 vCPUs (Intel Xeon)."]}}